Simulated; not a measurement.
{"formula": "Hf2ZrFe9", "space_group": "R-3m", "property": "Bader charges", "method": {"name": "r²SCAN, with Bader's analysis of the density", "program": "our DFT code", "known_error": "In our tests on over 100 crystals, our DFT code's and VASP's mean charges of an element differed by 0.01 e in the median, and by about 0.3 e at most, in perchlorates, where our DFT code's match a calculation with all the electrons."}, "notes": ["Sites are numbered by element in the order of the structure's list, and are given only where an element's atoms differ by 0.05 e or more.", "A Bader charge is not an oxidation state: in a salt it's usually smaller, and in an alloy it also counts how the atoms share the space.", "Our own script averages the atoms' charges, and gives any maximum of the density on a bond between two like atoms of a non-metal or metalloid to those atoms.", "Electrons between the atoms, as in an electride, count as an atom's unless the density has a maximum there.", "The values leave out spin–orbit coupling.", "The remaining notes are on the crystal's structure and ground state.", "r²SCAN puts the magnetic metals Cr, Fe and Co too low in energy beside many of their compounds, so one that has been made can seem unstable, most of all where that element is among its competing phases.", "r²SCAN can give a metal moments that are too large, or that the real one lacks, and can choose the wrong order."], "values": {"mean_charges_e": {"Hf": 1.36, "Zr": 1.59, "Fe": -0.48}, "charges_of_unlike_sites_e": {"Fe1": -0.61, "Fe2": -0.36, "Fe3": -0.49}, "mean_basin_volumes_Å3": {"Hf": 14.3, "Zr": 14.5, "Fe": 13.9}}, "structure": {"cell": {"a": 4.946, "c": 23.863}, "sites": [["Hf", "6c", 0, 0, 0.1422], ["Zr", "3a", 0, 0, 0], ["Fe", "3b", 0, 0, 0.5], ["Fe", "6c", 0, 0, 0.3331], ["Fe", "18h", 0.1656, 0.8344, 0.2495]], "relaxed_in": "r²SCAN", "starting_structure": "a calculated one from the Alexandria database"}, "ground_state": {"method": "r²SCAN", "program": "our DFT code", "energy_above_hull_meV_per_atom": 25, "magnetic_order": "ferrimagnetic"}, "run_times": {"this_property": ["Our DFT code, r²SCAN single point with Bader charges (12 atoms, 500 k-points, spin-polarised): 35 s on 16 vCPUs (AMD EPYC)."]}}